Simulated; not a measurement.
{"formula": "Sc5Mg4Ga", "space_group": "P4/mmm", "property": "relaxed structure and formation energy", "method": {"name": "r²SCAN", "program": "dft", "known_error": "On alloys and other crystals with few anions or none in our tests, it missed measured formation enthalpies by 0.05 eV per atom and volumes by 1.5% on average. Its competing phases and elements may have used any of our builds. Put on one zero, their energies agreed within 0.13 meV per atom in nine of ten, but about one magnetic run in fifty ended in another state."}, "notes": ["A learned potential took the relaxation's first steps, and DFT finished it. No distortion of lower symmetry was looked for, except any that an order of spins or orbitals brings, so the crystal may be unstable against one.", "The hull is built from a list of measured and predicted phases of these elements, in the same method. Most of those were relaxed by a learned potential and then loosely by DFT, which in a few left the potential's cell as it was.", "In our tests the cohesive energies of 22 transition metals missed by 0.4 eV per atom on average, and a compound carries its elements' errors in proportion.", "The states at the Fermi level are averaged over about 0.1 eV.", "A label such as Sc1 counts that element's sites, in the structure's order.", "The formation energy is relative to hcp Sc (ferromagnetic in r²SCAN, unlike the real metal; the moments lower that metal by about 40 meV per Sc atom), hcp Mg and α-Ga.", "Our list of phases has no other structure of this formula, so none was compared."], "caution": "Some of these results are doubtful; see the notes after them.", "values": {"formation_energy_eV_per_atom": -0.168, "energy_above_hull_meV_per_atom": 22, "cohesive_energy_eV_per_atom": 3.15, "band_gap_eV": 0.0, "states_at_fermi_level_per_eV_per_atom": 0.8, "unenhanced_sommerfeld_coefficient_mJ_per_K2_per_mol_of_atoms": 1.89, "density_g_per_cm3": 2.93, "volume_Å3_per_atom": 22.23, "magnetic_order": "ferrimagnetic", "kind_of_order_is_decided_in_this_method": false, "net_moment_μB_per_formula_unit": 0.29, "dimensions_of_bonding": 3, "is_polar": false, "nearest_neighbours_Å": {"Sc–Ga": 2.94, "Sc–Mg": 3.08}, "neighbours": {"Sc1": "8 Mg at 3.11 Å and 4 Sc at 3.52 Å", "Sc2": "8 Mg (4 at 3.08 and 4 at 3.11 Å) and 6 Sc (4 at 3.52, 1 at 3.69 and 1 at 3.73 Å)", "Sc3": "4 Ga at 2.94 Å, 4 Mg at 3.11 Å and 6 Sc (1 at 3.14, 4 at 3.52 and 1 at 3.69 Å)", "Mg1": "8 Sc at 3.11 Å and 4 Mg at 3.52 Å", "Mg2": "8 Sc (4 at 3.08 and 4 at 3.11 Å), 1 Ga at 3.44 Å and 4 Mg at 3.52 Å", "Ga": "8 Sc at 2.94 Å and 2 Mg at 3.44 Å"}, "shortest_distances_of_other_pairs_Å": {"Ga–Ga": 3.52}, "lowest_mixture_of_other_formulas": [{"formula": "ScMg", "space_group": "Pm-3m", "share_of_atoms": 0.65, "formation_energy_eV_per_atom": -0.039, "structure_is_from": "the Materials Project"}, {"formula": "Sc3Ga2", "space_group": "I4/mcm", "share_of_atoms": 0.25, "formation_energy_eV_per_atom": -0.643, "structure_is_from": "the Materials Project"}, {"formula": "ScMg3", "space_group": "P6_3/mmc", "share_of_atoms": 0.1, "formation_energy_eV_per_atom": -0.033, "structure_is_from": "the Materials Project"}], "energy_above_that_mixture_meV_per_atom": 22}, "structure": {"cell": {"a": 3.515, "c": 17.989}, "sites": [["Sc", "1a", 0, 0, 0], ["Sc", "2g", 0, 0, 0.2073], ["Sc", "2g", 0, 0, 0.4126], ["Mg", "2h", 0.5, 0.5, 0.1037], ["Mg", "2h", 0.5, 0.5, 0.3086], ["Ga", "1d", 0.5, 0.5, 0.5]], "relaxed_in": "r²SCAN", "before_relaxation": {"source": "a calculated one from the Alexandria database", "space_group": "P4/mmm", "cell": {"a": 3.528, "c": 17.87}, "sites": [["Sc", "1a", 0, 0, 0], ["Sc", "2g", 0, 0, 0.2068], ["Sc", "2g", 0, 0, 0.4113], ["Mg", "2h", 0.5, 0.5, 0.1035], ["Mg", "2h", 0.5, 0.5, 0.3079], ["Ga", "1d", 0.5, 0.5, 0.5]]}}, "notes_on_the_results": {"notes": ["The relaxed crystal is itself among the listed phases, one from Alexandria.", "The magnetic order is undecided, since the lowest states are too close to rank with confidence. DFT often gives a metal weak moments that the real one lacks, so this one's may not be real."]}, "run_times": {"relaxation_and_ground_state": ["The learned potential PET-MAD, first guess at the structure, which DFT may not use (10 atoms): 10 s on 4 vCPUs (AMD EPYC).", "r²SCAN single point, 10 runs: from 11 s (10 atoms, 144 k-points, light settings) to 41 s (20 atoms, 72 k-points, spin-polarised, light settings) on 4 vCPUs (AMD EPYC), summing to 3.9 min.", "r²SCAN single point, 13 runs (spin-polarised): from 14 s (20 atoms, 98 k-points, light settings) to 1.7 min (20 atoms, 200 k-points) on 16 vCPUs (AMD EPYC), summing to 7.9 min.", "r²SCAN relaxation (10 atoms, 256 k-points, spin-polarised, 5 steps): 20 s on 16 vCPUs (AMD EPYC).", "r²SCAN single point with band energies (20 atoms, 200 k-points, bands at 120 k-points, spin-polarised): 1.7 min on 16 vCPUs (AMD EPYC).", "Together these used 2.9 vCPU-hours."]}}